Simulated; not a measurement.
{"formula": "Cs2IrI2Cl4", "space_group": "I4/mmm", "property": "band gap", "method": {"name": "HSE06, without phonons or spin–orbit coupling", "program": "dft", "known_error": "In our tests HSE06 and r²SCAN disagreed on which magnets are half-metals, as on Co₂MnSi and Co₂FeSi, and we have no test of one spin's gap against measurement."}, "notes": ["HSE06 exaggerates a metal's splitting of the spins, and can make a half-metal of one that really has no such gap, or no moments.", "The calculation keeps the crystal's symmetry, so it could miss a gap that needs orbitals or charges to order, or atoms to pair.", "Spin–orbit coupling, which is left out, can open a gap in a partly filled 4d or 5d shell.", "An atomic sphere holds only a third to three quarters of a 4d or 5d ion's spin.", "The remaining notes are on the crystal's structure and ground state.", "Without a U, r²SCAN+rVV10 can turn an insulating oxide or halide with moments into a metal.", "The magnetic orders were compared without spin–orbit coupling, which is strong on Ir, and can change which is lowest.", "r²SCAN+rVV10 can give a metal moments that are too large, or that the real one lacks, and can choose the wrong order."], "caution": "The crystal's structure or ground state is in some doubt; see the notes after the results.", "structure": {"cell": {"a": 7.862, "c": 9.224}, "sites": [["Cs", "4d", 0, 0.5, 0.25], ["Ir", "2a", 0, 0, 0], ["I", "4e", 0, 0, 0.2877], ["Cl", "8h", 0.2117, 0.2117, 0]], "relaxed_in": "r²SCAN+rVV10", "starting_structure": "a calculated one from the Alexandria database"}, "values": {"band_gap_eV": 0.0, "gap_of_one_spin_eV": 2.49, "sizes_of_the_largest_moments_within_atomic_spheres_μB": {"Ir": 0.45, "I": 0.1}}, "ground_state": {"method": "r²SCAN+rVV10", "program": "dft", "energy_above_hull_meV_per_atom": 21, "band_gap_eV": 0.0, "band_gap_with_spin_orbit_eV": 0.0, "magnetic_order": "ferromagnetic"}, "notes_on_the_results": {"notes": ["It is a half-metal in HSE06: the majority spin has a gap of 2.49 eV, with the Fermi level about 0.5 eV above the gap's lower edge.", "In r²SCAN+rVV10 it is a half-metal too.", "The remaining notes are on the crystal's structure and ground state.", "The Ir ions lie on a symmetry axis and, by a rough count from the net moment, may have their d level partly filled. Uniform strains that split it led to no clearly lower state, but no run started from a Jahn–Teller distortion that alternates from ion to ion. So r²SCAN+rVV10 could have missed a gap that needs such a distortion, or an order of the orbitals or charges.", "Spin–orbit coupling takes the ground state's density of states at the Fermi level from 0.51 to 0.36 per eV per atom.", "Spin–orbit coupling takes the ground state's largest spin moment from 0.44 to 0.26 μB."]}, "run_times": {"this_property": ["HSE06 single point with band energies (9 atoms, 75 k-points, bands at 9 k-points, spin-polarised): 11 min on 16 vCPUs (Intel Xeon).", "PBEsol+U single point (9 atoms, 2×2×2 k-mesh, spin-polarised): 9 s on 4 vCPUs (Intel Xeon).", "HSE06 single point (9 atoms, 75 k-points, spin-polarised): 62 s on 16 vCPUs (AMD EPYC).", "Together these used 3.2 vCPU-hours."]}}